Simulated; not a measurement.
{"formula": "Pt2Ga3", "space_group": "P-3m1", "property": "shifts of the vibrations at Γ with pressure", "method": {"name": "harmonic modes at Γ, from force constants by perturbation theory in r²SCAN, in cells with 2% less and more volume, with the shape and atoms relaxed", "program": "The DFT code, with our own scripts for the modes and their slopes", "known_error": "In our only test on a metal, Sb, the slope was nearly twice the measured one, while in 14 insulators without moments, half of 62 measured slopes, all under 10 cm⁻¹ per GPa, were met within 0.4."}, "notes": ["A Grüneisen parameter is −d ln ν/d ln V, and a slope is that times the frequency over the bulk modulus, both at zero pressure and 0 K.", "In our tests, two codes' Grüneisen parameters differed by up to 0.15 for lines above 170 cm⁻¹, and mostly by up to 0.4 for those from 90 to 150, and none under 90 was compared. For a line near 90 cm⁻¹ that pressure softens fast, they were −5.9 and −4.4.", "In our tests on 20 non-magnetic metals in r²SCAN, 1.5 times the k-points along each axis changed the highest line's Grüneisen parameter by 3% or less in 18, and by 10 and 14% in the other two.", "The k-points can move a metal's low modes far: in our tests a denser mesh raised one by half in one metal, and made a large imaginary one real in another.", "The values leave out spin–orbit coupling."], "caution": "Some of these results are doubtful; see the notes after them.", "structure": {"cell": {"a": 4.243, "c": 5.246}, "sites": [["Pt", "2d", "1/3", "2/3", 0.1654], ["Ga", "1a", 0, 0, 0], ["Ga", "2d", "1/3", "2/3", 0.6431]], "relaxed_in": "r²SCAN", "starting_structure": "a measured one from the Crystallography Open Database"}, "values": {"highest_mode_slope_cm-1_per_GPa": 3.1, "highest_mode_gruneisen_parameter": 2.14, "least_gruneisen_parameter_of_modes_from_50_cm-1": 1.7, "modes": [{"frequency_cm-1": 78, "symmetry": "Eg", "allowed_in": "Raman", "gruneisen_parameter": 2.5, "slope_cm-1_per_GPa": 1.3, "kinetic_energy_and_motion": "Pt 82%, Ga 18%"}, {"frequency_cm-1": 99, "symmetry": "A2u", "allowed_in": "infrared", "gruneisen_parameter": 1.7, "slope_cm-1_per_GPa": 1.1, "kinetic_energy_and_motion": "Ga 85%"}, {"frequency_cm-1": 111, "symmetry": "A1g", "allowed_in": "Raman", "gruneisen_parameter": 2.6, "slope_cm-1_per_GPa": 1.9, "kinetic_energy_and_motion": "Pt 88%"}, {"frequency_cm-1": 118, "symmetry": "Eu", "allowed_in": "infrared", "gruneisen_parameter": 3.2, "slope_cm-1_per_GPa": 2.5, "kinetic_energy_and_motion": "Ga 75%, Pt 25%"}, {"frequency_cm-1": 157, "symmetry": "Eg", "allowed_in": "Raman", "gruneisen_parameter": 2.6, "slope_cm-1_per_GPa": 2.7, "kinetic_energy_and_motion": "Ga 82%, Pt 18%"}, {"frequency_cm-1": 202, "symmetry": "Eu", "allowed_in": "infrared", "gruneisen_parameter": 2.63, "slope_cm-1_per_GPa": 3.5, "kinetic_energy_and_motion": "Ga 90%"}, {"frequency_cm-1": 209, "symmetry": "A2u", "allowed_in": "infrared", "gruneisen_parameter": 2.09, "slope_cm-1_per_GPa": 2.9, "kinetic_energy_and_motion": "Ga 80%, Pt 20%"}, {"frequency_cm-1": 220, "symmetry": "A1g", "allowed_in": "Raman", "gruneisen_parameter": 2.14, "slope_cm-1_per_GPa": 3.1, "kinetic_energy_and_motion": "Ga 88%"}], "bulk_modulus_GPa": 151, "percent_change_of_axes_for_1_percent_of_volume": {"a": 0.38, "c": 0.23}}, "ground_state": {"method": "r²SCAN", "program": "dft", "energy_above_hull_meV_per_atom": 20, "magnetic_order": "none"}, "notes_on_the_results": {"notes": ["If it's really a metal, free electrons largely hide the infrared lines.", "A separate calculation of its harmonic spectrum, by frozen waves, found no imaginary mode at its own wavevectors."]}, "run_times": {"this_property": ["r²SCAN relaxation in a fixed cell, 7 runs (5 atoms, 1,152 k-points): from 5 s (2 steps) to 21 s (4 steps) on 16 vCPUs (Intel Xeon), summing to 78 s.", "r²SCAN DFPT Γ-point phonons with their ground state, 3 runs (5 atoms, 1,152 k-points): 2.7 to 3.0 min each on 16 vCPUs (Intel Xeon), summing to 8.6 min.", "Together these used 2.6 vCPU-hours."]}}